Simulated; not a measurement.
{"formula": "BiSb3Te6", "space_group": "Cm", "property": "Seebeck coefficient against doping and temperature", "of": {"carriers": "holes"}, "method": {"name": "Boltzmann equation at a constant relaxation time, on r²SCAN's bands with spin–orbit coupling and without rVV10", "program": "The DFT code and BoltzTraP2 26.3.1", "known_error": "In our tests on six undoped semimetals at 300 K, it had the wrong sign in four, and missed the measured coefficients by 9 to 177 μV/K. In later tests with the DFT code on ScAs and WSi₂, whose bands overlap by over 1 eV, it had the right signs, and missed their small coefficients by up to 7 μV/K. In our tests on 18 doped crystals with gaps under 1 eV in r²SCAN, it missed 76 measured coefficients by 24 μV/K in the median, and nine in ten by under 100. Our checks add no k-points between the lines that a note describes, so a value can occasionally be off by several times what they show, above all where many bands cross near an edge, as in a supercell."}, "notes": ["Each mass is that of one parabolic band with as many holes and the same conductivity or Seebeck coefficient. Those are of the holes alone, and count the undoped crystal's own among them.", "The values without an axis are for grains of all orientations side by side. In so low a symmetry the axes are the conductivity's principal ones, which are found anew at each doping and temperature.", "While one sign of carrier conducts, the coefficient depends on how the relaxation time changes with energy, and not on its length. The second set of values has scattering in proportion to the density of states, which in doped crystals missed measurements by more, nearly always falling short, and sometimes had the wrong sign.", "The highest power factor is sought among the dopings of 10¹⁷ to 10²¹ per cm³ that give the coefficient the carriers' own sign, and leave the Fermi level within 0.5 eV of the gap.", "Doping only moves the Fermi level in the static crystal's bands, which is crude at 10²¹ per cm³. Phonon drag and polarons are left out, and whether the crystal can be so doped or so heated isn't calculated.", "The remaining notes are on the crystal's structure and ground state.", "The ground state's two gaps alone don't show whether spin–orbit coupling has inverted the bands.", "Without spin–orbit coupling, the gap in r²SCAN+rVV10 of a compound of Pb, Bi or Po can be far wider than the real one, as it is in PbTe and Bi₂Te₃.", "With spin–orbit coupling a gap in r²SCAN+rVV10 is usually too narrow, unless the bands are inverted, so it needn't be nearer the real one than the gap without."], "caution": "Some of these results are doubtful; see the notes after them.", "structure": {"cell": {"a": 20.88, "b": 4.313, "c": 7.473, "beta": 96.87}, "sites": [["Bi", "2a", 0, 0, 0], ["Sb", "2a", 0.1931, 0, 0.3981], ["Sb", "2a", 0.4961, 0, 0.5022], ["Sb", "2a", 0.6881, 0, 0.8981], ["Te", "2a", 0.095, 0, 0.6962], ["Te", "2a", 0.2715, 0, 0.0896], ["Te", "2a", 0.4147, 0, 0.7988], ["Te", "2a", 0.5965, 0, 0.2028], ["Te", "2a", 0.7718, 0, 0.5937], ["Te", "2a", 0.9153, 0, 0.3132]], "relaxed_in": "r²SCAN+rVV10", "starting_structure": "a calculated one from the Alexandria database"}, "values": {"net_doping_per_cm3": [1e+18, 1e+19, 1e+20, 1e+21], "seebeck_coefficient_microvolt_per_K": {"300 K": [194, 263, 117, 27], "600 K": [56, 135, 179, 56], "900 K": [37, 60, 171, 90]}, "seebeck_coefficient_with_scattering_by_density_of_states_microvolt_per_K": {"300 K": [22, 125, 53, -15], "600 K": [-62, -21, 81, -6], "900 K": [-63, -55, 25, 11]}, "seebeck_coefficient_by_axis_microvolt_per_K": {"best conducting": {"300 K": [182, 260, 114, 26], "600 K": [26, null, 175, 54], "900 K": [13, 39, 160, 87]}, "second": {"300 K": [159, 262, 116, 25], "600 K": [35, null, 176, 52], "900 K": [15, 36, 158, 85]}, "third": {"300 K": [317, 272, 123, 33], "600 K": [217, 254, 194, 66], "900 K": [170, 188, 221, 104]}}, "conductivity_over_relaxation_time_1e18_per_ohm_m_s": {"300 K": [0.42, 1.8, 15, 66], "600 K": [2.9, 3.2, 12, 61], "900 K": [7.0, 7.1, 11, 56]}, "conductivity_over_relaxation_time_by_axis_1e18_per_ohm_m_s": {"best conducting": {"300 K": [0.53, 2.3, 18, 75], "600 K": [3.8, 4.0, 14, 70], "900 K": [9.0, 9.0, 14, 64]}, "second": {"300 K": [0.52, 2.2, 17, 74], "600 K": [3.8, 4.0, 14, 69], "900 K": [9.0, 9.0, 13, 63]}, "third": {"300 K": [0.2, 1.1, 8.9, 47], "600 K": [1.2, 1.6, 7.4, 44], "900 K": [3.0, 3.3, 6.9, 41]}}, "undoped_seebeck_coefficient_microvolt_per_K": {"300 K": 55, "600 K": 46, "900 K": 34}, "undoped_seebeck_coefficient_with_scattering_by_density_of_states_microvolt_per_K": {"300 K": -62, "600 K": -66, "900 K": -64}, "undoped_seebeck_coefficient_by_axis_microvolt_per_K": {"best conducting": {"300 K": 12, "600 K": 16, "900 K": 10}, "second": {"300 K": 40, "600 K": 25, "900 K": 13}, "third": {"300 K": 241, "600 K": 211, "900 K": 168}}, "undoped_conductivity_over_relaxation_time_1e18_per_ohm_m_s": {"300 K": 0.37, "600 K": 2.9, "900 K": 7.0}, "undoped_conductivity_over_relaxation_time_by_axis_1e18_per_ohm_m_s": {"best conducting": {"300 K": 0.48, "600 K": 3.8, "900 K": 9.0}, "second": {"300 K": 0.47, "600 K": 3.8, "900 K": 9.0}, "third": {"300 K": 0.15, "600 K": 1.2, "900 K": 3.0}}, "undoped_carriers_of_each_sign_per_cm3": {"300 K": 1e+18, "600 K": 1.1e+19, "900 K": 3.5e+19}, "fermi_level_below_the_valence_band_top_eV": {"300 K": [-0.04, 0.01, 0.1, 0.29], "600 K": [-0.07, -0.05, 0.06, 0.28], "900 K": [-0.09, -0.08, 0.01, 0.25]}, "conductivity_mass_in_electron_masses": {"300 K": [0.15, 0.16, 0.19, 0.43], "600 K": [0.22, 0.22, 0.24, 0.46], "900 K": [0.3, 0.3, 0.31, 0.51]}, "seebeck_mass_in_electron_masses": {"300 K": [0.75, 0.81, 0.94, 0.91], "600 K": [0.91, 0.91, 0.93, 0.95], "900 K": [0.97, 0.97, 0.98, 1.1]}, "highest_power_factor_over_relaxation_time_1e10_W_per_m_K2_s": {"300 K": 21, "600 K": 40, "900 K": 55}, "doping_at_that_power_factor_per_cm3": {"300 K": 7e+19, "600 K": 2e+20, "900 K": 4e+20}, "seebeck_coefficient_at_that_power_factor_microvolt_per_K": {"300 K": 143, "600 K": 151, "900 K": 139}, "gap_of_these_bands_eV": 0.09}, "ground_state": {"method": "r²SCAN+rVV10", "program": "dft", "energy_above_hull_meV_per_atom": 0, "magnetic_order": "none"}, "notes_on_the_results": {"notes": ["The undoped crystal's own electrons and holes change the coefficient by 10 μV/K or more up to 10¹⁸ per cm³ at 300 K, up to 10¹⁹ at 600 K and up to 10²⁰ at 900 K, and the second set's often at heavier doping and lower temperature too. Those values hang on the gap, and on giving electrons and holes the same relaxation time. r²SCAN usually makes a gap too narrow. HSE06 gives these bands a gap of 0.12 eV.", "The bands have a gap of 0.09 eV, against a gap of 0.38 eV without spin–orbit coupling. A narrow gap or an overlap can change much with the method, and these results with it.", "Within 0.3 eV of their top, the valence bands have maxima at a point near k = (0.77, 0.11, 0.1) (4 valleys, with one spin), at a point near k = (0.83, 0, −0.19) (2 valleys, with one spin), at a point near k = (0.24, 0, 0) (2 valleys, with one spin, 0.04 eV lower), at a point near k = (0.93, 0.14, 0.15) (4 valleys, with one spin, 0.05 eV lower) and further off at other points. Here k is in the reciprocal axes of the conventional cell. Valleys with a barrier of under 15 meV between them count as one. Where the coupling parts the spins, a valley that is named for a point may lie beside it. Where two bands cross, the interpolation can make the crossing look like a valley.", "The sums count the calculated bands' states within 1.2 eV of the band edges, with BoltzTraP2's limit on the Fermi function's argument (fd._FD_XMAX) set to 60. For the second set, our script finds the mean squared velocity at each energy in bins of 0.005 meV, on up to eight randomly shifted k-meshes.", "BoltzTraP2 interpolated the bands from 2,733 k-points that symmetry leaves distinct, and misses further points near the edges by about 1 meV. The crystal's lattice planes lie up to 10.4 Å apart, so each k-point near a band edge was put on a line of 12 across the zone, at right angles to those planes. As a check, the sums were repeated with lines of half as many, and with a Fourier series that is smoother from one line to the next, and on a coarser mesh of the interpolated bands, each time with other random shifts. That changes the given tables of Seebeck coefficients and conductivities by 4% or less, with a coefficient's size taken as at least 86 μV/K and at most 500. Any that it changes by over 5%, or doesn't give, is null, as is an axis's coefficient wherever its conductivity is. So is any mass or power factor that rests on one, or itself changes by over 10%, or whose best doping isn't settled.", "The undoped values hang on the gap, and the coefficient above all on the assumption that electrons and holes have the same relaxation time. At 300, 600 and 900 K the two sets disagree even in its sign, so the bands alone don't settle it."]}, "run_times": {"this_property": ["r²SCAN single point, 2 runs (10 atoms): 8 s (36 k-points) and 26 s (135 k-points) on 4 vCPUs (AMD EPYC).", "r²SCAN single point with band energies (10 atoms, 80 k-points, bands at 130 k-points): 25 s on 16 vCPUs (AMD EPYC).", "r²SCAN single point with band energies, 2 runs (10 atoms, 80 k-points): 21 s (bands at 15 k-points) and 23 s (bands at 5 k-points) on 4 vCPUs (AMD EPYC).", "r²SCAN+SOC single point with band energies, 15 runs (10 atoms, 60 k-points): from 48 s (bands at 40 k-points) to 30 min (bands at 226 k-points) on 16 vCPUs, summing to 80 min.", "BoltzTraP2, band interpolation and Boltzmann transport, 3 runs (10 atoms, 20 bands): from 2.5 min (2,273 irreducible k-points) to 3.8 min (2,733 irreducible k-points) on 16 vCPUs, summing to 9.0 min.", "BoltzTraP2, band interpolation and Boltzmann transport (10 atoms, 20 bands, 2,733 irreducible k-points): 95 s on 4 vCPUs (AMD EPYC).", "BoltzTraP2, band interpolation and search for valleys (10 atoms, 20 bands, 709 irreducible k-points): 26 s on 4 vCPUs (Intel Xeon).", "Together these used 24 vCPU-hours."]}}